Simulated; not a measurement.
{"material": "amorphous Si₅₃Zr₂₃Ca₁₈Y₆ oxynitride with 17% N", "family": "silicate glasses and oxynitrides", "design": {"base": "Si", "second": "Ca", "second_percent": 18, "third": "Zr", "third_percent": 23, "fourth": "Y", "fourth_percent": 6, "nitrogen": 17}, "nominal_atomic_percent": {"Ca": 6.79, "N": 10.58, "O": 51.68, "Si": 20.0, "Y": 2.26, "Zr": 8.68}, "method": "One cell of this glass, which learned potentials quenched from the melt and DFT then relaxed. One cell's values scatter about the glass's. Springs kept the hot anions from pairing. So fast a quench leaves more disorder than a real glass has, and the composition may really crystallise or unmix. VASP then calculated the cells in r²SCAN+rVV10 at one k-point, without spin. A cell counts as relaxed if no force is over 0.15 eV/Å. A learned potential proposes how the ions follow a strain or a field, and directions in which it slides are pinned. That can leave one cell's modulus a fifth too high. The moduli are Voigt's averages, an upper bound. Neighbours are counted within 1.32 times the cation's usual distance to its three nearest anions, and their means are over the cations. The mean bond length averages each kind of bond's median. The formation energy is from the elements' crystals and molecules, whose runs had their own cutoff and k-meshes, with no correction. The electrons' responses are plain r²SCAN's. The spectrum is of independent electrons on a finer mesh, with the empty bands raised by HSE06's shift. Tauc's line is fitted where α is 30,000 to 200,000 per cm, and no gap is given where it ends well below the cells' lowest transitions. The index is at 633 nm, from ε∞ in a finite field, with that spectrum's dispersion.", "check_against_measurements": {"summary": "Against measurements on dense films and bulk glasses of oxides and oxynitrides, this method's mean error, and its root-mean-square error in a change, were: density 1% low and 5% (45 cases); Young's modulus 18% low and 21% (29 cases); index 1% high and 3% (34 cases); dielectric constant κ 3% low and 37% (76 cases); Tauc gap 13% low and 23% (31 cases, and 1 with no value). Over amorphous materials of all sorts, they were 1% high and 2% for 50 bond lengths, and 1% high and 13% for 53 coordination numbers. No formation energy or thermal conductivity was compared.", "properties": {"density": {"bar": "met", "least_change_taken_as_resolved": "12%"}, "Young's modulus": {"bar": "missed, with an error in a change of 21% (23% among films), against a bar of 11% and 64% for predicting no change", "least_change_taken_as_resolved": "26%"}, "refractive index": {"bar": "missed, with an error in a change of 4.1% among films, against a bar of 3.5% and 19% for predicting no change", "least_change_taken_as_resolved": "7%"}, "dielectric constant κ": {"bar": "missed, with an error in a change of 37% (45% among films), against a bar of 15% and 90% for predicting no change", "least_change_taken_as_resolved": "45%"}, "Tauc gap": {"bar": "missed, with an error in a change of 23%, against a bar of 9% and 39% for predicting no change", "least_change_taken_as_resolved": "26%"}, "mean bond length": {"bar": "missed, with an error in a change of 2.7% among films, against a bar of 2% and 22% for predicting no change", "least_change_taken_as_resolved": "4%"}, "mean coordination number": {"bar": "missed, with an error in a change of 13% (15% among films), against a bar of 10% and 69% for predicting no change", "least_change_taken_as_resolved": "17%"}}}, "atoms_in_the_cell": {"Ca": 7, "N": 10, "O": 49, "Si": 19, "Y": 2, "Zr": 8}, "density_g_per_cm3": 3.513, "youngs_modulus_gpa": 99.034, "mean_coordination": 5.0, "mean_bond_length_angstrom": 2.018, "formation_energy_ev_per_atom": -2.915, "static_dielectric_constant": 10.479, "refractive_index": 1.835, "tauc_gap_ev": 4.596, "bulk_modulus_gpa": 94.542, "shear_modulus_gpa": 37.359, "electronic_dielectric_constant": 3.278, "hse06_gap_between_levels_at_gamma_ev": 4.57, "failures": [], "structure_from_the_learned_potential": {"cubic_cell_side_angstrom": 10.778, "positions_angstrom": {"Ca": [[5.508, 10.366, 6.651], [6.869, 0.596, 10.112], [6.073, 4.821, 4.403], [4.37, 6.105, 6.948], [3.186, 8.587, 3.58], [3.396, 1.165, 8.997], [0.157, 7.36, 6.176]], "N": [[5.06, 0.756, 2.296], [8.6, 6.605, 5.411], [0.951, 7.209, 9.472], [9.634, 8.349, 0.081], [7.264, 8.799, 6.643], [7.316, 1.908, 6.568], [10.734, 4.411, 9.913], [1.041, 9.243, 4.967], [7.593, 0.931, 2.003], [6.071, 3.367, 1.275]], "O": [[9.667, 8.301, 8.064], [8.494, 4.926, 3.337], [8.931, 1.748, 4.803], [4.968, 10.248, 9.212], [9.122, 1.244, 10.657], [3.666, 9.368, 5.745], [1.049, 3.94, 2.322], [1.739, 8.747, 7.534], [4.729, 6.085, 0.366], [1.151, 7.982, 2.271], [5.305, 4.826, 8.53], [9.121, 5.48, 7.955], [3.706, 7.448, 8.767], [2.062, 6.281, 7.066], [7.947, 4.367, 10.113], [3.23, 3.276, 10.004], [5.766, 6.851, 5.411], [2.567, 10.642, 2.889], [1.112, 1.728, 9.773], [10.43, 1.539, 6.911], [1.945, 0.37, 6.814], [0.093, 5.805, 4.081], [2.053, 2.862, 6.268], [2.771, 2.093, 1.585], [6.104, 5.879, 2.542], [0.738, 1.481, 4.559], [3.477, 6.307, 2.83], [6.547, 2.593, 3.862], [10.629, 6.315, 1.098], [4.383, 1.722, 6.797], [10.455, 1.38, 2.256], [7.526, 6.695, 0.565], [3.545, 2.028, 4.188], [8.417, 10.528, 8.524], [9.421, 3.921, 5.91], [7.061, 8.47, 3.892], [9.051, 2.864, 8.276], [4.451, 4.002, 5.841], [0.39, 9.976, 9.407], [7.052, 9.295, 0.685], [4.861, 8.284, 1.844], [10.046, 9.636, 2.235], [8.977, 3.212, 1.664], [6.599, 0.114, 4.596], [5.645, 2.339, 9.251], [2.024, 5.352, 0.416], [7.022, 4.657, 6.504], [7.343, 8.216, 9.262], [9.241, 7.423, 2.802]], "Si": [[8.977, 2.415, 6.571], [9.056, 1.587, 1.459], [9.286, 6.239, 3.859], [1.091, 1.557, 6.106], [8.151, 9.001, 7.996], [0.616, 5.845, 10.468], [3.58, 2.642, 5.68], [7.982, 8.103, 0.026], [9.233, 4.294, 9.145], [10.576, 8.483, 9.457], [6.259, 2.005, 2.268], [10.322, 8.078, 1.723], [3.482, 1.214, 2.718], [2.186, 7.342, 8.267], [2.132, 9.604, 6.189], [7.111, 7.749, 5.36], [4.842, 6.615, 1.907], [8.508, 5.224, 6.477], [7.3, 1.513, 4.887]], "Y": [[5.105, 8.34, 10.149], [10.202, 3.263, 3.59]], "Zr": [[10.238, 0.903, 9.073], [7.632, 4.805, 1.336], [4.971, 4.087, 10.337], [6.533, 9.919, 2.644], [5.844, 3.166, 7.444], [1.572, 3.179, 0.356], [1.512, 5.871, 2.415], [0.588, 10.507, 3.371]]}}, "structure_relaxed_by_dft": {"cubic_cell_side_angstrom": 10.774, "positions_angstrom": {"Ca": [[5.511, 10.366, 6.676], [6.864, 0.615, 10.115], [6.088, 4.814, 4.403], [4.391, 6.128, 6.933], [3.204, 8.584, 3.623], [3.395, 1.163, 9.019], [0.18, 7.33, 6.168]], "N": [[5.066, 0.756, 2.278], [8.595, 6.606, 5.412], [0.966, 7.204, 9.472], [9.635, 8.341, 0.071], [7.269, 8.812, 6.629], [7.295, 1.903, 6.569], [10.728, 4.402, 9.916], [1.051, 9.232, 4.966], [7.598, 0.939, 2.007], [6.073, 3.383, 1.283]], "O": [[9.673, 8.292, 8.05], [8.492, 4.906, 3.348], [8.912, 1.731, 4.805], [4.977, 10.246, 9.211], [9.107, 1.258, 10.638], [3.672, 9.375, 5.767], [1.055, 3.948, 2.346], [1.735, 8.733, 7.532], [4.722, 6.094, 0.384], [1.138, 8.02, 2.265], [5.273, 4.831, 8.525], [9.131, 5.482, 7.957], [3.724, 7.455, 8.762], [2.084, 6.275, 7.057], [7.94, 4.375, 10.11], [3.222, 3.276, 10.006], [5.767, 6.864, 5.376], [2.573, 10.616, 2.88], [1.11, 1.721, 9.776], [10.418, 1.544, 6.902], [1.932, 0.372, 6.823], [0.097, 5.821, 4.094], [2.036, 2.861, 6.237], [2.767, 2.081, 1.586], [6.119, 5.884, 2.554], [0.726, 1.443, 4.543], [3.482, 6.32, 2.84], [6.535, 2.593, 3.865], [10.642, 6.316, 1.097], [4.367, 1.727, 6.802], [10.475, 1.377, 2.219], [7.491, 6.706, 0.552], [3.543, 2.013, 4.183], [8.423, 10.525, 8.515], [9.406, 3.919, 5.903], [7.11, 8.476, 3.878], [9.039, 2.863, 8.269], [4.445, 4.005, 5.827], [0.406, 9.977, 9.402], [7.06, 9.311, 0.668], [4.886, 8.296, 1.873], [9.968, 9.619, 2.265], [8.979, 3.214, 1.663], [6.557, 0.109, 4.598], [5.633, 2.341, 9.254], [2.027, 5.341, 0.428], [7.011, 4.673, 6.528], [7.345, 8.216, 9.242], [9.222, 7.378, 2.773]], "Si": [[8.958, 2.41, 6.56], [9.056, 1.587, 1.449], [9.279, 6.227, 3.864], [1.08, 1.546, 6.091], [8.159, 8.998, 7.981], [0.623, 5.834, 10.457], [3.574, 2.64, 5.669], [7.979, 8.108, 0.014], [9.231, 4.292, 9.143], [10.586, 8.482, 9.445], [6.258, 2.011, 2.265], [10.301, 8.073, 1.718], [3.488, 1.196, 2.712], [2.198, 7.335, 8.266], [2.13, 9.602, 6.2], [7.119, 7.76, 5.348], [4.853, 6.626, 1.925], [8.505, 5.229, 6.482], [7.277, 1.502, 4.892]], "Y": [[5.112, 8.343, 10.157], [10.2, 3.243, 3.585]], "Zr": [[10.234, 0.903, 9.062], [7.639, 4.813, 1.34], [4.96, 4.091, 10.343], [6.545, 9.915, 2.64], [5.829, 3.175, 7.449], [1.565, 3.163, 0.371], [1.511, 5.881, 2.418], [0.584, 10.466, 3.353]]}}, "run_times": ["melt and quench on the learned potential PET-MAD-S 1.6 (with VASP's single points, to correct its pressure), 6 runs (95 to 101 atoms): 4,127 to 8,239 s each on 4 vCPUs (AMD EPYC, Intel Xeon).", "r²SCAN+rVV10 relaxation in VASP, 6 runs (95 to 101 atoms): 230 to 1,354 s each on 16 vCPUs (AMD EPYC, Intel Xeon).", "r²SCAN response to a field in VASP, 4 runs (95 to 101 atoms): 712 to 2,716 s each on 16 vCPUs (AMD EPYC, Intel Xeon).", "r²SCAN+rVV10 force constants in VASP, 4 runs (95 to 101 atoms): 374 to 827 s each on 16 vCPUs (AMD EPYC, Intel Xeon).", "r²SCAN+rVV10 elastic constants in VASP, 6 runs (95 to 101 atoms): 710 to 1,462 s each on 16 vCPUs (AMD EPYC, Intel Xeon).", "HSE06 levels in VASP, 4 runs (95 to 101 atoms): 199 to 212 s each on 16 vCPUs (AMD EPYC).", "r²SCAN optical spectrum in VASP, 4 runs (95 to 101 atoms): 436 to 775 s each on 16 vCPUs (AMD EPYC, Intel Xeon)."]}